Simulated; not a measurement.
{"formula": "Fe2(SO4)3", "space_group": "R-3", "property": "lattice thermal conductivity", "of": {"temperature_K": 300}, "method": {"name": "the phonons' Boltzmann equation with three-phonon, four-phonon and isotope scattering but none by spins, and wave-like tunnelling between branches, on forces from r²SCAN+U", "program": "The DFT code, and phono3py 4.13, with our own scripts for the force constants, the four-phonon rates and the isotopes' scattering", "known_error": "In our test of r²SCAN near 300 K on 44 crystals that are bonded in three dimensions, it lay typically 13% above single crystals' measured values and 50% above polycrystals', and one in ten was off by a factor of 2. None of those was a metal or a magnet, or held hydrogen. Our first tests had four-phonon rates from the quartic constants alone. With this record's method, on r²SCAN's or r²SCAN+rVV10's forces from the DFT code, 68 crystals' conductivities near 300 K lay a median of 12% above their measured values, and missed them by a factor of 1.3 on average. Most of those have no molecular ion."}, "notes": ["The conductivity is a mean over directions, for the perfect lattice as it is at 0 K, whether or not that survives to this temperature.", "The force constants were fitted to the forces in 48 randomly displaced supercells, with Born charges found by perturbation theory with PBEsol+U, on the crystal as relaxed in that, with a U of 3.5 eV on Fe.", "The forces are those of the ferrimagnetic state that was calculated, at 0 K. Heat that the spins carry is left out, and so is their scattering of phonons. That scattering would lower the lattice's part, above all where the spins are disordered. In our test at 300 K, MnF₂, MnO and MnTe, and NiO and Fe₂O₃ with a U, came out at 0.7 to 1.4 times their measured conductivities, but Cr₂O₃ at 3.4 times.", "The strongest bonds set the cubic forces' share, which says little of a loosely held atom.", "The carriers' medians are weighted by the heat that each mode carries, and that of the free path needn't be the product of the other two. These medians follow whichever modes still carry the heat, so more scattering can raise them.", "Branches are counted from the lowest at each wavevector.", "The phonons' mesh has 225 wavevectors, and a listed mode's share of the heat is that of all its equivalent wavevectors together. The modes nearest Γ also stand for the longer waves that the mesh misses, so their shares, and those of the lowest frequencies, depend on the mesh.", "Tunnelling between branches is in the conductivity, and is left out of the shares of the heat and of the medians.", "The grains' walls are taken to scatter every phonon. The values by axis within one grain have the bulk crystal's tunnelling.", "An element's sites are numbered in the order in which the structure lists them.", "The heat capacity and the diffusivity too are the vibrations' alone.", "Wavevectors q are in the reciprocal axes of the conventional cell.", "The remaining notes are on the crystal's structure and ground state.", "In our tests on oxides, the gap in r²SCAN with a U missed measured ones by 0.5 eV on average, and was about as often too wide as too narrow.", "r²SCAN+U can choose the wrong magnetic order, or give one to a crystal that really has none."], "values": {"conductivity_W_per_m_K": 1.8, "conductivity_by_axis_W_per_m_K": {"a": 1.8, "b": 1.8, "c": 1.8}, "isotopically_pure_conductivity_W_per_m_K": 1.8, "conductivity_in_100_nm_grains_W_per_m_K": 1.6, "conductivity_by_axis_within_one_100_nm_grain_W_per_m_K": {"a": 1.6, "b": 1.6, "c": 1.6}, "frequency_below_which_heat_is_carried_in_100_nm_grains_cm-1": {"50%": 76, "90%": 243}, "percent_of_heat_by_the_lowest_three_branches_in_100_nm_grains": 49, "lattice_thermal_diffusivity_mm2_per_s": 0.88, "isochoric_heat_capacity_MJ_per_m3_K": 2.05, "heat_carriers": {"median_free_path_nm": 7.7, "median_speed_km_per_s": 2.6, "median_lifetime_ps": 3.1, "percent_of_heat_capacity_that_carries_half_the_heat": 0.88}, "frequency_below_which_heat_is_carried_cm-1": {"50%": 55, "90%": 231}, "percent_of_heat_by_frequency_cm-1": {"0 to 50": 37, "50 to 100": 30, "100 to 150": 14, "150 to 200": 7, "200 to 250": 5, "250 to 300": 3, "over 300": 4}, "percent_of_heat_by_branch": {"1": 16, "2": 25, "3": 16, "4": 3, "5": 3, "6": 2, "7 to 102": 35}, "modes_that_carry_the_most_heat": [{"branch": 2, "at": "q = (1/5, 0, 0)", "equivalent_wavevectors": 6, "frequency_cm-1": 34, "speed_km_per_s": 3.6, "lifetime_ps": 19, "percent_of_heat": 10.6}, {"branch": 3, "at": "q = (1/5, 0, 0)", "equivalent_wavevectors": 6, "frequency_cm-1": 51, "speed_km_per_s": 5.0, "lifetime_ps": 6.8, "percent_of_heat": 7.2}, {"branch": 2, "at": "q = (0, 1/5, 1/3)", "equivalent_wavevectors": 6, "frequency_cm-1": 35, "speed_km_per_s": 3.0, "lifetime_ps": 10, "percent_of_heat": 3.4}, {"branch": 2, "at": "q = (1/5, 0, 1/3)", "equivalent_wavevectors": 6, "frequency_cm-1": 40, "speed_km_per_s": 3.5, "lifetime_ps": 7.8, "percent_of_heat": 3.2}, {"branch": 1, "at": "q = (0, 1/5, 1/3)", "equivalent_wavevectors": 6, "frequency_cm-1": 31, "speed_km_per_s": 2.9, "lifetime_ps": 10.0, "percent_of_heat": 2.8}, {"branch": 3, "at": "q = (0, 0, 1/3)", "equivalent_wavevectors": 2, "frequency_cm-1": 28, "speed_km_per_s": 5.3, "lifetime_ps": 15, "percent_of_heat": 2.7}, {"branch": 1, "at": "q = (1/5, 0, 0)", "equivalent_wavevectors": 6, "frequency_cm-1": 32, "speed_km_per_s": 3.2, "lifetime_ps": 5.7, "percent_of_heat": 2.5}, {"branch": 1, "at": "q = (1/5, 0, 1/3)", "equivalent_wavevectors": 6, "frequency_cm-1": 33, "speed_km_per_s": 3.1, "lifetime_ps": 7.1, "percent_of_heat": 2.3}], "heat_capacity_weighted_anharmonic_linewidth_percent_of_frequency": 2.5, "cubic_forces_at_classical_thermal_displacements_percent_of_harmonic": 14, "four_phonon_percent_of_heat_carrying_phonons_scattering": 15, "tunnelling_percent_of_conductivity": 30}, "structure": {"cell": {"a": 8.248, "c": 22.404}, "sites": [["Fe", "6c", 0, 0, 0.1443], ["Fe", "6c", 0, 0, 0.3498], ["S", "18f", 0.0027, 0.2904, 0.7493], ["O", "18f", 0.0113, 0.8051, 0.1939], ["O", "18f", 0.0335, 0.2069, 0.0899], ["O", "18f", 0.083, 0.2258, 0.7023], ["O", "18f", 0.0829, 0.2294, 0.3995]], "relaxed_in": "r²SCAN+U (U = 2.5 eV on Fe)", "starting_structure": "a measured one from the Crystallography Open Database"}, "ground_state": {"method": "r²SCAN+U", "program": "dft", "energy_above_hull_meV_per_atom": 0, "magnetic_order": "ferrimagnetic", "kind_of_order_is_decided_in_this_method": false}, "notes_on_the_results": {"notes": ["The isotopes' scattering is by Tamura's formula, with each atom's density of modes from our own sum over 9,803 wavevectors, in place of phono3py's widths.", "The four-phonon rates are our own sum of the golden rule. Beside the quartic constants, their amplitude has the cubic ones in second order, which cancel much of the quartic term where stiff bonds swing.", "Resonances, which the three-phonon rates already count, are subtracted from the four-phonon ones, and a rate that then falls below zero is set to zero.", "The mean conductivity may not be converged, since in the relaxation-time approximation it changes by 13% between a coarser mesh of phonons and this one.", "The conductivity along c may not be converged, since the mesh of phonons has no more wavevectors along c than the coarser one that checks it.", "The conductivity would be 14% higher without four-phonon scattering, and unchanged in the relaxation-time approximation.", "Our own correction for the longest sound waves, which phono3py's mesh samples poorly, gives 11% of the conductivity.", "Tunnelling isn't calculated again for the mean values without four-phonon scattering, with one isotope of each element and in grains, but is held at 0.54 W/(m K).", "By the fitted force constants, the lowest optical mode at Γ is 76 cm⁻¹, with 89% of its kinetic energy on O (35% on O3 and 27% on O1); and the lowest mode of the waves that double the cell, at q = (1/2, 0, 1/2), is 51 cm⁻¹, with 69% of its kinetic energy on O (28% on O1 and 16% on O2), 16% on Fe (10% on Fe2) and 15% on S.", "A separate calculation of its harmonic spectrum, by frozen waves, found no imaginary mode at its own wavevectors.", "The remaining notes are on the crystal's structure and ground state.", "Its opposed Fe moments are equal, as in an antiferromagnet, and it counts as ferrimagnetic only because no symmetry relates their sites."]}, "run_times": {"this_property": ["Drawing of randomly displaced supercells: 4 s on 4 vCPUs (Intel Xeon).", "r²SCAN+U single point, 36 runs (spin-polarised): from 10 s (102 atoms, 2 k-points) to 85 s (170 atoms, 2 k-points) on 16 vCPUs, summing to 22 min.", "r²SCAN+U single point, 11 runs (spin-polarised): from 62 s (102 atoms, 2 k-points) to 2.7 min (136 atoms, 2 k-points) on 4 vCPUs, summing to 20 min.", "r²SCAN+U single point, 5 runs (spin-polarised): from 4 s (170 atoms, 2 k-points) to 4 s (170 atoms, 4 k-points) on one H100 GPU, summing to 19 s.", "PBEsol+U single point, 2 runs (34 atoms, spin-polarised): 13 s (25 k-points) and 38 s (98 k-points) on 4 vCPUs.", "PBEsol+U relaxation (34 atoms, 25 k-points, spin-polarised, 6 steps): 19 s on 4 vCPUs (Intel Xeon 6975P-C).", "PBEsol+U single point with band energies, 2 runs (34 atoms, 98 k-points, spin-polarised): 95 s (bands at 47 k-points) and 3.3 min (bands at 15 k-points) on 4 vCPUs.", "PBEsol+U single point with band energies (34 atoms, 98 k-points, bands at 48 k-points, spin-polarised): 25 s on 16 vCPUs (AMD EPYC).", "PBEsol+U DFPT permittivity and Born charges with their ground state (34 atoms, 50 k-points, 72-point k-mesh for the field's response in a reduced basis, spin-polarised): 5.6 min on 16 vCPUs (AMD EPYC).", "phono3py and our own script, phonon Boltzmann transport with three-phonon scattering and randomly sampled four-phonon processes, after a fit of force constants to given forces (34 atoms, 225 three-phonon q-points): 15 min on 16 vCPUs (AMD EPYC).", "Together these used 13 vCPU-hours and 19 s of an H100."]}}